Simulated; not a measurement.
{"property": "binding of a point defect to a dislocation", "host": "Si", "host_structure": "diamond-cubic", "dislocation": "90° Shockley partial", "burgers_vector": "1/6⟨112⟩, 2.22 Å long", "line": "⟨110⟩", "glide_plane": "{111}", "form": "glide set, with the single-period reconstruction, which in r²SCAN lies 0.06 eV/Å above the lowest form found", "defect": "V in place of Si", "series": ["Substitutes for Si, and its vacancy, at the 90° Shockley partial (single period) in Si, by defect", "V in place of Si at the dislocations of Si, by dislocation", "Substitutional V at the 90° Shockley partial (single period) in diamond-cubic elements, by host"], "definition": "The defect's energy in the perfect crystal less that at its best place found at the core, each over the same cell without it, so that a positive value means attraction. The defect is defined by the atoms added and removed, and may take any shape. The main value has the Fermi level at the middle of each method's own gap, and on each side the charge that HSE06 makes stable there, among those found. The cores' own bands keep their filling.", "cell": "A periodic cell of 576 atoms, 15.4 Å long along the line, has two straight dislocations of opposite sign, joined by a ribbon of intrinsic stacking fault. Each lies 19 Å from the nearest other, and the cell was strained to cancel its mean stress, except along the line. One dislocation takes the defect.", "method": "Plane-wave PAW DFT in our DFT code, at 0 K, with no vibrations or spin–orbit coupling. Every run has a cutoff of 330 eV (the middle of its fade, and below the program's default for many elements) and Gaussian smearing of 0.01 eV. r²SCAN relaxed the structures, at its own lattice. The values in HSE06 and a dielectric-dependent r²SCAN hybrid (8.5% exact exchange, which is 1/ε∞ in r²SCAN) are single points on those. Each supercell's energy follows our DFT code's search for lower electronic states, magnetic ones included. The reference is a perfect supercell of 576 atoms with the same length along the line. Forces are under 0.02 eV/Å, at the k-point (¼, ¼, ¼). Charged cells have Kumagai and Oba's correction, with r²SCAN's static permittivity (a mean of 11.7), and the two cells are aligned by the potential at the atoms farthest from the cores. A charge counts only where our own test finds its carriers bound to the defect, and not spread through the cell or along a core. A carrier that only a hybrid's own relaxation would trap is missed.", "search": "At the core the learned potential PET-OMat made 64 relaxations, from unlike sites and from random leaps. At each charge of the main search another learned potential relaxed 44 starts. DFT relaxed 16 structures: the lowest of those and some sites picked for their strain or bonding, and at other charges its own lowest and some with a bond opened. The perfect crystal was searched likewise, with 9 in DFT. At the charge 0 at the core, HSE06 was also run on a structure of higher spin (6 Si at 2.42–2.75 Å, 0.7 Å from the core's middle), which in r²SCAN has 3 μB and lies 0.08 eV above the best. Each hybrid that ran at that charge takes the lower of the two, which in HSE06 is that structure.", "known_errors": "This kind of calculation missed its small check against measurements. In Si, r²SCAN binds neutral O 44% and neutral B 90% more strongly than measured, and neutral Au 53% more weakly, though measurements average over sites. A weaker check of sites, mostly against images of nitride alloys, passed with 9 of 10: in eight cases in GaN, AlN and diamond (four from one experiment) r²SCAN puts the solute on the observed side of the core, as its size alone would, and in GaN it picks the dislocation that gathers more Al, but not the one that gathers more Mg. Binding energies in other hosts, and the charge levels, are unchecked. In 15 repeats, a cell with 1.8 times the atoms changed r²SCAN's binding by 0.025 eV (3%) on average, and by up to 0.08 eV (20%) for a charged dopant in GaAs. In 5, a longer line changed it by 0.016 eV (1%) on average. In 29 random cases, two searches from different seeds, one twice as wide and neither with exchanges of atoms, gave main values within 0.05 eV in 25. For a vacancy and an interstitial in SiC they differed by 0.6 and 0.7 eV (19 and 66%). In 6 cases the energy at some charge differed by over 0.1 eV, so the other charges and the levels are less sure. On 67 bindings in 14 semiconductors, r²SCAN in VASP differed by 0.024 eV (2%) on average, and at most by 0.18 eV (43%), for Cu in InP. That leaves out five in which VASP ended in another spin state, and those in which it gave no value. In 58 tests of r²SCAN, PBEsol and RPBE on small cells, these settings gave forces within 0.5% of those at 600 eV with the default cores.", "doubts": ["Some of these results are doubtful; see the notes after them."], "charge": {"at_the_core": 0, "in_the_perfect_crystal": -1}, "binding_energy_eV": {"r²SCAN": 1.15, "HSE06": 1.17, "dielectric-dependent r²SCAN hybrid": 1.1}, "agreement": "All find attraction. They span 0.07 eV, or 6% of their mean size.", "by_charge": {"+1": {"r²SCAN at the core": "7 Si at 2.34–2.81 Å, 0.0 μB, but not stable while the clean core is neutral, so the core itself may hold these carriers", "r²SCAN in the perfect crystal": "4 Si at 2.37–2.66 Å, 0.0 μB, and metastable, as freeing carriers to a band gains 0.45 eV"}, "0": {"r²SCAN at the core": "6 Si at 2.43–2.84 Å, 1.0 μB", "r²SCAN in the perfect crystal": "4 Si at 2.44 Å, 1.0 μB", "binding_eV": {"r²SCAN": 1.44, "HSE06": 1.51}}, "−1": {"r²SCAN at the core": "5 Si at 2.30–2.71 Å, 2.0 μB", "r²SCAN in the perfect crystal": "4 Si at 2.43 Å, 2.0 μB", "binding_eV": {"r²SCAN": 1.1, "HSE06": 1.13}}}, "charge_levels": {"about": "Transitions between the charges that count, in eV above the perfect crystal's valence edge, so with no shallow, hydrogen-like ones. HSE06 has only the charges that r²SCAN makes stable, or nearly so, in or near its gap, at the core or in the crystal. The core's are given only within the window in which the clean core stays neutral, as judged by the clean array's bands and by opening a bond to trap two carriers.", "r²SCAN": {"crystal's_gap": 0.77, "in_the_perfect_crystal": {"0/−1": 0.1}, "window": [0.08, 0.59], "at_the_core": {"0/−1": 0.44}, "binding_eV_with_the_Fermi_level_at_the_window's_ends": [1.44, 1.1]}, "HSE06": {"crystal's_gap": 1.15, "in_the_perfect_crystal": {"0/−1": 0.23}, "window": [0.1, 0.98], "at_the_core": {"0/−1": 0.62}, "binding_eV_with_the_Fermi_level_at_the_window's_ends": [1.51, 1.13]}}, "by_place": {"about": "r²SCAN's binding at each unlike place that it relaxed, with the charge 0 there and in the perfect crystal. It leaves out 2 where the defect didn't hold that charge or the other dislocation changed, which may be lower.", "columns": ["x from the core's middle (Å)", "y", "the clean site's volume (% over the crystal's)", "nearest atoms", "binding (eV)"], "rows": [[0.6, -0.6, -1.2, "6 Si at 2.43–2.84 Å", 1.44], [1.8, 0.3, 0.8, "5 Si at 2.30–2.70 Å", 1.41], [0.7, -0.2, -1.2, "6 Si at 2.42–2.75 Å, with 3 μB, for 1 in the crystal", 1.36], [-1.6, 0.3, 1.1, "5 Si at 2.30–2.73 Å", 1.32], [-3.0, -0.8, 0.0, "7 Si at 2.36–2.80 Å", 1.07], [-0.1, -3.8, -6.1, "4 Si at 2.34–2.48 Å", 0.07]]}, "structures_in_r²SCAN": {"about": "Of the main states. Atoms are given in Å from the guest, with z along the line, and at the core y normal to {111}. The crystal's nearest neighbours are 2.36 Å apart. A Löwdin charge depends on its basis, and suits only a comparison of the two places.", "clean_core": {"period_ang": 3.85, "in_7.70_ang_of_line": {"rings_of_3_4_5_or_7_atoms": {"5": 2, "7": 6}, "atoms_without_their_four_usual_neighbours": {}}, "shortest_and_longest_bonds_ang": {"Si–Si": [2.31, 2.45]}, "least_and_greatest_bond_angle_deg": [97, 134]}, "at_the_core": {"ang_from_the_core's_middle": 0.8, "side": "the extra half-plane's (compressed)", "clean_site's_Voronoi_volume_percent_over_the_crystal's": -1.2, "clean_site's_neighbours": {"Si": 4}, "electron's_potential_energy_at_the_clean_site_over_the_far_atoms'_eV": -0.08, "nearest_atoms": "6 Si at 2.43–2.84 Å", "ang_off_its_site": 0.83, "host_atoms_that_moved_over_0.3_bonds": 0, "Lowdin_charge_e": 0.69, "moment_added_to_the_cell_muB": 1.0, "guest's_Hirshfeld_moment_muB": 1.34, "atoms": ["V 0.00 0.00 0.00", "Si 1.21 -2.11 0.04", "Si -1.68 0.12 1.76", "Si 1.80 0.93 -1.46", "Si 1.27 0.80 2.05", "Si -2.56 0.97 -0.32", "Si -1.57 0.03 -2.36", "Si -0.98 -2.96 -0.08", "Si 0.72 0.05 -3.30", "Si -2.04 -2.20 1.84", "Si -2.04 -2.24 -2.05", "Si 1.19 3.22 1.97", "Si 1.28 3.27 -1.84", "Si -2.28 3.33 -0.09", "Si 0.04 4.06 0.04", "Si 2.14 -2.96 2.00", "Si 2.19 -3.04 -1.86"]}, "in_the_perfect_crystal": {"nearest_atoms": "4 Si at 2.43 Å", "ang_off_its_site": 0.0, "host_atoms_that_moved_over_0.3_bonds": 0, "Lowdin_charge_e": 0.72, "moment_added_to_the_cell_muB": 2.0, "guest's_Hirshfeld_moment_muB": 1.9, "charge_correction_eV": 0.06, "atoms": ["V 0.00 0.00 0.00", "Si 1.15 -0.81 1.98", "Si 1.15 -0.81 -1.98", "Si -2.30 -0.81 0.00", "Si 0.00 2.43 0.00", "Si 0.01 -0.01 3.86", "Si 0.01 -0.01 -3.86", "Si -3.36 -0.01 1.93", "Si -3.35 -0.01 -1.93", "Si -1.11 3.17 1.93", "Si -1.11 3.17 -1.93", "Si 2.23 3.16 0.00", "Si -2.24 -3.15 0.00", "Si 3.35 -0.01 1.94", "Si 3.35 -0.01 -1.94", "Si 1.12 -3.16 1.94", "Si 1.12 -3.16 -1.94"]}}, "notes_on_the_results": {"doubts": ["The main value in HSE06 is for another structure at the core, which was relaxed with 3 μB, while r²SCAN's has 1.", "With the guest replaced by Si again, the dislocation relaxed up to 0.42 eV below the clean cell in r²SCAN. In every method such a fall is taken off the binding of each state whose core has changed in that way, which the main one's hasn't. A state that is only about halfway there is unsure by the whole fall, and a level includes any difference between its two charges' falls."]}, "run_times": ["r²SCAN relaxation of the host alone in the dipole's cell, with a search for lower electronic states, in our DFT code (576 atoms): 340 s on 32 vCPUs (AMD EPYC).", "a search of a defect's sites and shapes, with the learned potential PET-OMat, 2 runs (576 atoms): 163 to 234 s each on 16 vCPUs (AMD EPYC).", "r²SCAN relaxation of the defect in the dipole's cell, with a search for lower electronic states, in our DFT code, 16 runs (576 atoms): 50 to 118 s each on one H100.", "relaxations with a learned potential, and not DFT, 6 runs (576 atoms): 4 to 8 s each on one shared H100.", "r²SCAN relaxation of the host after the guest has left, in the dipole's cell, with a search for lower electronic states, in our DFT code, 5 runs (576 atoms): 27 to 36 s each on one H100.", "HSE06 single point of the defect in the dipole's cell, with a search for lower electronic states, in our DFT code, 3 runs (576 atoms): 108 to 178 s each on one H100.", "HSE06 single point of the host alone in the dipole's cell, with a search for lower electronic states, in our DFT code (576 atoms): 47 s on one H200.", "r²SCAN relaxation of carriers that the clean core traps, in the dipole's cell, with a search for lower electronic states, in our DFT code, 2 runs (576 atoms): 328 to 1,663 s each on 32 vCPUs (AMD EPYC).", "dielectric-dependent r²SCAN hybrid single point of the defect in the dipole's cell, with a search for lower electronic states, in our DFT code, 2 runs (576 atoms): 113 to 159 s each on one H100.", "dielectric-dependent r²SCAN hybrid single point of the host alone in the dipole's cell, with a search for lower electronic states, in our DFT code (576 atoms): 59 s on one H200.", "r²SCAN relaxation of the host alone in the perfect supercell, with a search for lower electronic states, in our DFT code (576 atoms): 321 s on 32 vCPUs (AMD EPYC).", "r²SCAN relaxation of the defect in the perfect supercell, with a search for lower electronic states, in our DFT code, 9 runs (576 atoms): 48 to 272 s each on one H100.", "HSE06 single point of the defect in the perfect supercell, with a search for lower electronic states, in our DFT code, 2 runs (576 atoms): 68 to 451 s each on one H100.", "HSE06 single point of the host alone in the perfect supercell, with a search for lower electronic states, in our DFT code (576 atoms): 47 s on one H100.", "dielectric-dependent r²SCAN hybrid single point of the defect in the perfect supercell, with a search for lower electronic states, in our DFT code (576 atoms): 76 s on one H100.", "dielectric-dependent r²SCAN hybrid single point of the host alone in the perfect supercell, with a search for lower electronic states, in our DFT code (576 atoms): 56 s on one H200."]}